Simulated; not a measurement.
{"property": "core-level binding energies and their shifts (XPS)", "surface": "bare AlN(10-10)", "species": "SiMe3Cl (chlorotrimethylsilane), after a reaction on the surface. It is split into C3H9Si (bonded to the surface's Al and N) and Cl (bonded to the surface's Al). Within the adsorbate 1 Si–Cl bond opened.", "structure_from": "r²SCAN+rVV10 in our DFT code relaxed it, after a search with a learned potential. That search was for the whole adsorbate and met this product on the way, so other products may lie lower, and the barrier to it wasn't calculated. In that functional it lies at -2.93 eV from the clean slab and the free adsorbate.", "series": ["Core levels of the products of the adsorption of trimethylsilyl compounds, Me3SiX, on bare AlN(10-10), changing the group X", "Core levels of the products of the adsorption of the methylchlorosilanes on bare AlN(10-10), changing the number of Cl", "Core levels of the products of the adsorption of SiMe3Cl on the bare nonpolar faces of hexagonal semiconductors, changing the compound", "Core levels of the products of the adsorption of SiMe3Cl on AlN(10-10), changing how the surface is ended"], "slab": "The slab was cut from the bulk crystal, with 4 bilayers and a bare, relaxed back. The lowest 2 are held. Here its cell has 48 Al, 48 N, Si, 3 C, 9 H and Cl in all, on 0.93 nm², which makes 1.08 of the added species per nm².", "definition": "A binding energy is the energy that takes one electron out of that atom's core shell, with the other electrons relaxed and the nuclei held, as in the main line of an X-ray photoelectron spectrum (XPS). It counts from the clean face's vacuum level, with the substrate's own lines held where they are on the clean face, as spectra are aligned in practice. A measured spectrum counts from the sample's Fermi level, and so lies several eV lower, so it's the distances between the lines here, the substrate's included, that compare with one. A shift is this line less the other, so that a positive one is a higher binding energy. Its initial-state part is the change in the depth of the shell's Kohn–Sham level without a hole, and its final-state part is the rest, which is negative where the hole is better screened. Satellites, multiplets and vibrations are left out.", "method": "Plane-wave PAW DFT in VASP 6.6.1, in r²SCAN, HSE06 and PBEsol, all on that one structure, with a cutoff of 450 eV, real-space projectors, Gaussian smearing of 0.05 eV, the Γ point, and the Coulomb kernel cut off across the vacuum. The PAW files are Al_GW, N_GW, Si_GW, C, H and Cl_GW. Each energy is the difference of two self-consistent total energies, with and without the hole (ΔSCF). The hole is spherical and has no spin, and the rest of the core is frozen. The runs have no spin. The electron leaves the slab. Our own classical correction turns the thin slab, with a hole in every cell, into a thick solid with one hole. It treats the hole as a charge in a layered dielectric (after Komsa and Pasquarello, Phys. Rev. Lett. 110, 095505, 2013), whose permittivity is the slab's own answer to a field in r²SCAN. With a hole the bands' fillings are held, with few or no empty bands, so VASP's warnings of too few bands and of their order are expected. The energy is minimised until a step gains under 3 meV, or for at most 16 steps (twice, if those still gain over 30), in PBEsol from the ground state's orbitals, and then in each other functional from the last one's. That aims at the state which grows out of the ground state, though where the hole pulls an empty level down, electrons can drift into it. Charges are Bader's, from critic2, and count the hole's own. They're only a rough guide to a shift, since a hole makes its atom's basin swell, and the border between two atoms of one element moves easily. So a species' gain of Bader electrons overstates what the hole draws from the slab, most of all where its atom is bonded to the surface. A bond here is a distance within about 0.4 Å of the sum of two covalent radii. For H that is 0.3 Å, so a line's fragment may be named without an H that bridges to the surface.", "scale": "The calculation gives only differences, so each functional is made to match one measured line of each element, which no shift depends on: Si 2p3/2 at 107.1 eV in SiH4 gas (our estimate from the 107.3 eV that Ozaki et al., 2016 give for Si 2p, which we take for the doublet's centre); Cl 2p3/2 at 207.39 eV in HCl gas (as given by Beach, 1985); C 1s at 290.84 eV in CH4 gas (as given by Wang and Chong, 2025); Al 2p3/2 at 72.7 eV from the Fermi level in aluminium (as given by Preobrajenski et al., 2021), with HSE06 made to match r²SCAN on AlCl3 gas instead; N 1s at 405.52 eV in NH3 gas (as given by Jana and Herbert, 2023). ", "known_errors": "Our lab check was on OH, water and small molecules on oxides, half of them on TiO₂. r²SCAN missed 14 measured shifts between two lines of one element in one sample by 0.30 eV on average, or 11% of their mean size (HSE06 by 0.31 eV and PBEsol by 0.29 eV), and by 1.1 at most, and had the right sign in 14 of the 14 of 0.2 eV or more. It missed 4 distances between lines of unlike elements by 0.34 eV on average, or 0.16% (HSE06 by 0.26 eV and PBEsol by 0.53 eV), and by 0.5 at most. That met our own marks. It had no case like this one, with such a species on this sort of substrate, so these values' errors may be larger. The scale of Al is set in a metallic crystal, and carries over to other materials less well. On such scales r²SCAN's binding energies of gases were off from measurements by -0.1 to +0.1 eV for Sn, -1.2 to -0.3 eV for Ti, -1.1 to -0.3 eV for Cr, +0.3 to +0.4 eV for Fe and +0.2 to +0.9 eV for Co (at most 0.3%), and no other element was tested. A distance between such a line and another element's has that error too, and shifts between like compounds should be surer. On the molecules by which we chose the PAW files, r²SCAN's shifts differed on average from those of all-electron PySCF, whose whole core relaxes, by 0.18 eV for Si (7%; 6 molecules; 0.11 eV in the final-state part alone), 0.09 eV for Cl (3%; 7 molecules; 0.03 eV in the final-state part alone), 0.05 eV for C (1%; 10 molecules; 0.03 eV in the final-state part alone), 0.15 eV for Al (6%; 6 molecules; 0.09 eV in the final-state part alone) and 0.04 eV for N (1%; 8 molecules; 0.02 eV in the final-state part alone). In tests on a few insulators and semiconductors, a line moved by 0.03 eV on average and 0.16 at most with the holes twice as far apart, at the same coverage (21 holes, in PBEsol); by 0.03 eV on average and 0.10 at most with a thicker slab (9 holes, in PBEsol); by 0.01 eV on average and 0.08 at most with a finer k-mesh (15 holes, in PBEsol); by 0.03 eV on average and 0.13 at most with a cutoff of 600 eV and exact projectors (9 holes, in r²SCAN). Between our thin slabs of one compound, the distance of the substrate's own lines from each other varies by up to about 0.4 eV (0.7 in SrTiO₃). No shift of a surface species from a free molecule was checked against measurements, and such a one also has the error of the face's vacuum level. The lines are for this coverage, and include the field of the species in the other cells. In three PBEsol tests outside metals, a quarter of the coverage moved a line by 0.14 to 0.37 eV, or 14 to 27% of the species' change to the vacuum level. A line also depends on its structure: bonds 0.02 Å shorter moved one molecule's Hf 4f by 0.22 eV.", "substrate": {"about": "Its own lines are of a hole on one atom near the clean slab's middle, which is only 4 Å under its outermost atoms, moved by their initial-state shifts to the mean of that element's atoms there.", "binding_energy_eV": {"Al 2p3/2": {"r²SCAN": 77.53, "HSE06": 77.4, "PBEsol": 77.48}, "N 1s": {"r²SCAN": 401.11, "HSE06": 401.12, "PBEsol": 401.35}}, "electronic_permittivity_in_the_slab's_middle_in_r²SCAN": 4.4, "change_of_the_vacuum_level_from_the_clean_face's_in_r²SCAN_eV": -0.14}, "lines": [{"line": "Si 2p3/2", "atom": "Si1", "which_is": "Si in C3H9Si, bonded to 3 C, and to N of the surface", "atoms_like_it_with_itself": 1, "bond_lengths_ang": {"C": [1.87, 1.87, 1.95], "surface N": [1.78]}, "height_over_the_clean_face's_outermost_heavy_atom_ang": 1.9, "binding_energy_eV": {"r²SCAN": 105.84, "HSE06": 105.83, "PBEsol": 105.82}, "shifts": [{"from": "free SiMe3Cl's Si bonded to 3 C and Cl", "eV": {"r²SCAN": -1.07, "HSE06": -1.11, "PBEsol": -1.08}, "initial-state_part_in_r²SCAN_eV": 0.22, "final-state_part_in_r²SCAN_eV": -1.29}], "in_r²SCAN": {"bader_charge_without_and_with_the_hole_e": [2.82, 1.97], "species'_gain_of_bader_electrons_with_the_hole": 0.38, "correction_for_the_hole's_images_already_included_eV": 3.73}}, {"line": "Cl 2p3/2", "atom": "Cl2", "which_is": "Cl, bonded to Al of the surface", "atoms_like_it_with_itself": 1, "bond_lengths_ang": {"surface Al": [2.16]}, "height_over_the_clean_face's_outermost_heavy_atom_ang": 2.1, "binding_energy_eV": {"r²SCAN": 203.49, "HSE06": 203.42, "PBEsol": 203.54}, "shifts": [{"from": "free SiMe3Cl's Cl bonded to Si", "eV": {"r²SCAN": -1.84, "HSE06": -1.88, "PBEsol": -1.78}, "initial-state_part_in_r²SCAN_eV": -0.5, "final-state_part_in_r²SCAN_eV": -1.34}], "in_r²SCAN": {"bader_charge_without_and_with_the_hole_e": [-0.83, -0.02], "species'_gain_of_bader_electrons_with_the_hole": 0.15, "correction_for_the_hole's_images_already_included_eV": 3.68}}, {"line": "C 1s", "atom": "C3", "which_is": "C in C3H9Si, bonded to 3 H and Si, and to Al of the surface", "atoms_like_it_with_itself": 1, "bond_lengths_ang": {"H": [1.1, 1.1, 1.1], "Si": [1.95], "surface Al": [2.26]}, "height_over_the_clean_face's_outermost_heavy_atom_ang": 2.1, "binding_energy_eV": {"r²SCAN": 289.75, "HSE06": 289.75, "PBEsol": 289.77}, "shifts": [{"from": "free SiMe3Cl's C bonded to 3 H and Si", "eV": {"r²SCAN": -0.39, "HSE06": -0.42, "PBEsol": -0.43}, "initial-state_part_in_r²SCAN_eV": 1.14, "final-state_part_in_r²SCAN_eV": -1.53}], "in_r²SCAN": {"bader_charge_without_and_with_the_hole_e": [-0.92, -1.52], "species'_gain_of_bader_electrons_with_the_hole": 0.16, "correction_for_the_hole's_images_already_included_eV": 3.71}}, {"line": "C 1s", "atom": "C4", "which_is": "C in C3H9Si, bonded to 3 H and Si", "atoms_like_it_with_itself": 2, "bond_lengths_ang": {"H": [1.09, 1.09, 1.09], "Si": [1.87]}, "height_over_the_clean_face's_outermost_heavy_atom_ang": 2.8, "binding_energy_eV": {"r²SCAN": 288.81, "HSE06": 288.81, "PBEsol": 288.86}, "shifts": [{"from": "free SiMe3Cl's C bonded to 3 H and Si", "eV": {"r²SCAN": -1.33, "HSE06": -1.36, "PBEsol": -1.34}, "initial-state_part_in_r²SCAN_eV": -0.09, "final-state_part_in_r²SCAN_eV": -1.24}], "in_r²SCAN": {"bader_charge_without_and_with_the_hole_e": [-0.76, -1.43], "species'_gain_of_bader_electrons_with_the_hole": 0.14, "correction_for_the_hole's_images_already_included_eV": 3.88}}, {"line": "Al 2p3/2", "atom": "Al5", "which_is": "surface Al bonded to 3 N, and to C of the species", "atoms_like_it_with_itself": 1, "bond_lengths_ang": {"N": [1.75, 1.86, 1.86], "species C": [2.26]}, "height_over_the_clean_face's_outermost_heavy_atom_ang": -0.1, "binding_energy_eV": {"r²SCAN": 78.17, "HSE06": 78.08, "PBEsol": 78.07}, "shifts": [{"from": "the substrate's own line", "eV": {"r²SCAN": 0.64, "HSE06": 0.68, "PBEsol": 0.59}, "initial-state_part_in_r²SCAN_eV": 0.47, "final-state_part_in_r²SCAN_eV": 0.17}], "in_r²SCAN": {"bader_charge_without_and_with_the_hole_e": [2.39, 2.63], "correction_for_the_hole's_images_already_included_eV": 3.39}}, {"line": "N 1s", "atom": "N6", "which_is": "surface N bonded to 3 Al, and to Si of the species", "atoms_like_it_with_itself": 1, "bond_lengths_ang": {"Al": [1.94, 1.94, 1.95], "species Si": [1.78]}, "height_over_the_clean_face's_outermost_heavy_atom_ang": 0.2, "binding_energy_eV": {"r²SCAN": 402.05, "HSE06": 402.07, "PBEsol": 402.22}, "shifts": [{"from": "the substrate's own line", "eV": {"r²SCAN": 0.94, "HSE06": 0.95, "PBEsol": 0.87}, "initial-state_part_in_r²SCAN_eV": 0.77, "final-state_part_in_r²SCAN_eV": 0.17}], "in_r²SCAN": {"bader_charge_without_and_with_the_hole_e": [-2.38, -1.77], "correction_for_the_hole's_images_already_included_eV": 3.5}}, {"line": "Al 2p3/2", "atom": "Al7", "which_is": "surface Al bonded to 3 N, and to Cl of the species", "atoms_like_it_with_itself": 1, "bond_lengths_ang": {"N": [1.87, 1.87, 1.95], "species Cl": [2.16]}, "height_over_the_clean_face's_outermost_heavy_atom_ang": 0.1, "binding_energy_eV": {"r²SCAN": 78.6, "HSE06": 78.49, "PBEsol": 78.47}, "shifts": [{"from": "the substrate's own line", "eV": {"r²SCAN": 1.07, "HSE06": 1.09, "PBEsol": 0.99}, "initial-state_part_in_r²SCAN_eV": 0.91, "final-state_part_in_r²SCAN_eV": 0.16}], "in_r²SCAN": {"bader_charge_without_and_with_the_hole_e": [2.4, 2.65], "correction_for_the_hole's_images_already_included_eV": 3.46}}], "agreement_of_the_functionals": {"shifts_whose_sign_they_agree_on": 7, "shifts_whose_sign_they_disagree_on": 0, "their_mean_span": "0.07 eV, or 6% of the shifts' mean size"}, "clean_face's_top_atoms'_binding_energies_in_r²SCAN_eV": ["N bonded to 3 Al, 0.0 Å deep: 400.17", "Al bonded to 3 N, 0.2 Å deep: 78.31", "Al bonded to 4 N, 0.8 Å deep: 77.14", "N bonded to 4 Al, 0.8 Å deep: 401.69"], "structure": {"about": "In Å, with z along the outward normal. The atoms with lines are numbered, and the rest of the species and the slab's nearest atoms follow.", "cell_ang": [[10.556, 0.0, 0.0], [-4.685, 8.773, 0.0], [0.0, 0.0, 23.0]], "atoms": ["Si1 0.00 0.00 0.00", "Cl2 1.54 -2.88 0.29", "C3 -0.91 1.71 0.20", "C4 -1.21 -1.05 0.97", "Al5 -1.21 2.26 -1.97", "N6 0.29 -0.54 -1.67", "Al7 1.21 -2.26 -1.75", "C 1.54 0.42 0.97", "H 2.29 -0.37 0.95", "H 2.01 1.33 0.60", "H 1.25 0.57 2.01", "H -1.18 -0.72 2.01", "H -2.22 -0.93 0.59", "H -0.97 -2.11 0.95", "H -1.99 1.83 0.02", "H -0.90 1.70 1.30", "H -0.41 2.67 0.01", "N -2.03 3.80 -1.96", "N -2.21 0.87 -2.70", "N 0.51 2.33 -2.70", "N 0.12 -3.46 -2.69", "N 2.81 -2.02 -2.69", "Al -1.36 -0.81 -2.65", "Al 1.43 0.68 -2.65", "N 3.05 0.88 -1.86", "N -2.42 -2.05 -1.86", "Al -3.68 3.62 -2.65", "Al -0.96 5.07 -2.65", "Al -2.52 1.45 -4.53", "Al 0.20 2.90 -4.53", "Al 1.52 3.73 -2.09", "Al -3.94 0.81 -2.09", "Al 3.87 -0.68 -2.06", "Al -1.59 -3.59 -2.06", "Al -0.16 -2.95 -4.51", "Al 2.54 -1.51 -4.51", "N -1.05 -1.28 -4.48", "N 1.64 0.16 -4.48", "N 0.69 5.27 -1.87", "N -4.77 2.35 -1.88", "N -3.43 3.10 -4.52"]}, "run_times": ["the ground state of a slab in VASP, in PBEsol and then r²SCAN and then HSE06, with its answer to a field (110 atoms): 564 s on 16 vCPUs (Intel Xeon).", "a core hole of a slab in VASP, in PBEsol and then r²SCAN and then HSE06, 7 runs (110 atoms): 219 to 452 s each on 16 vCPUs (AMD EPYC, Intel Xeon)."]}